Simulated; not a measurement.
{"material": "amorphous Si₆₁Ca₃₉ oxide", "nominal_atomic_percent": {"Ca": 14.94, "O": 61.69, "Si": 23.37}, "how_its_cells_were_made": "The learned potential PET-MAD-S 1.6 cooled 6 melts of about 100 atoms (starting temperature 3700 to 4300 K) at 82 to 94 K/ps, with its pressure corrected to DFT's, to 45% of their starting temperature, and then to 300 K in a few ps. VASP, in r²SCAN+rVV10 without spin, then relaxed each glass's atoms and volume at 0 K. Springs kept the hot anions from pairing. So fast a quench leaves more disorder than a real glass has, and the composition may really crystallise or unmix.", "cell": "Number 4 of 6. One cell's values scatter about the glass's.", "atoms_in_the_cell": {"Ca": 15, "O": 63, "Si": 24}, "structure": {"method": "A learned potential's quench, last relaxed in r²SCAN+rVV10 by our DFT code.", "cubic_cell_side_angstrom": 11.192, "positions_angstrom": {"Ca": [[2.78, 3.93, 2.03], [9.62, 4.38, 3.06], [9.61, 3.7, 6.6], [4.7, 0.81, 6.85], [4.39, 8.98, 7.32], [9.66, 10.09, 10.63], [8.36, 7.4, 8.83], [3.22, 1.9, 10.32], [7.85, 0.43, 5.53], [9.86, 2.4, 9.8], [11.16, 5.19, 10.97], [1.27, 8.13, 8.91], [3.14, 1.64, 4.11], [6.04, 3.36, 4.81], [4.98, 6.61, 10.17]], "O": [[9.18, 4.24, 0.02], [10.91, 4.34, 4.92], [6.28, 10.3, 7.09], [5.31, 9.9, 2.4], [0.21, 10.87, 6.69], [2.64, 6.28, 2.03], [1.68, 10.22, 2.11], [2.18, 1.77, 2.02], [2.17, 9.07, 7.04], [6.14, 1.54, 0.98], [5.93, 7.25, 8.17], [0.26, 5.34, 2.05], [1.1, 9.71, 4.64], [6.88, 8.17, 0.9], [3.6, 8.58, 9.53], [1.45, 5.76, 9.22], [6.77, 2.07, 6.53], [7.04, 7.1, 4.98], [4.04, 11.15, 8.85], [1.7, 4.85, 6.65], [7.75, 10.61, 1.47], [7.03, 0.87, 8.85], [2.76, 0.17, 5.83], [4.57, 6.87, 5.99], [7.41, 9.99, 3.96], [4.31, 3.43, 0.35], [8.28, 6.03, 1.63], [0.38, 0.5, 0.52], [3.05, 8.48, 3.36], [10.76, 2.15, 2.46], [6.78, 4.02, 1.24], [0.72, 9.18, 10.93], [0.6, 7.92, 2.7], [2.23, 3.67, 4.23], [2.81, 10.82, 11.03], [7.04, 5.82, 10.44], [6.38, 5.11, 6.47], [10.4, 8.96, 8.4], [9.31, 7.67, 10.99], [2.68, 3.38, 8.55], [11.16, 3.74, 8.39], [0.86, 3.07, 0.21], [4.4, 7.9, 1.05], [5.28, 10.0, 10.95], [9.74, 10.91, 3.2], [10.48, 0.34, 9.08], [8.99, 8.49, 2.35], [5.43, 0.48, 4.5], [4.18, 3.06, 6.26], [8.74, 1.18, 0.02], [8.81, 6.09, 6.85], [8.16, 3.23, 8.44], [8.06, 4.61, 4.69], [8.79, 10.75, 7.28], [5.2, 9.02, 4.85], [1.49, 6.16, 4.38], [5.3, 2.79, 8.58], [4.88, 3.07, 2.86], [9.47, 1.85, 4.83], [8.19, 1.74, 2.6], [4.36, 5.2, 8.08], [7.72, 9.51, 9.36], [4.99, 6.77, 3.35]], "Si": [[7.75, 5.79, 5.73], [1.37, 4.48, 8.21], [1.55, 9.12, 3.25], [10.35, 10.49, 7.87], [7.8, 4.97, 0.38], [6.9, 2.33, 8.14], [5.59, 9.1, 1.03], [0.75, 1.89, 1.31], [1.13, 6.41, 2.84], [1.38, 10.38, 0.52], [5.76, 10.24, 3.91], [3.77, 7.38, 2.45], [7.69, 1.07, 1.15], [7.39, 10.58, 8.24], [8.41, 7.57, 1.1], [9.63, 1.37, 3.33], [3.91, 10.08, 10.03], [4.12, 3.6, 7.75], [1.61, 10.26, 6.11], [5.37, 6.11, 7.22], [5.49, 7.43, 4.75], [8.51, 9.96, 2.75], [1.28, 4.66, 5.07], [5.51, 3.02, 1.36]]}}, "density": {"method": "The volume that VASP's r²SCAN+rVV10 gave after the learned potential's quench.", "known_error": "It was 4% from the measured density (root mean square) in 45 oxide glasses and dense films.", "g_per_cm3": 2.7}, "thermal_conductivity": {"method": "Calculated by the harmonic theory of Allen and Feldman, in r²SCAN+rVV10 without spin, by our plane-wave PAW DFT code. That relaxed the cell's atoms again at its volume, to 0.003 eV/Å, and found its force constants by perturbation theory, at 500 eV and Γ. They were interpolated to 4×4×4 wavevectors, with the long-ranged forces of the Born charges. A mode's diffusivity sums its couplings to the others by the heat flux, and we gave that sum's delta function a Gaussian's standard deviation of 1.3 meV, which is four spacings of the lower half of the modes. The modes have Bose–Einstein statistics, and the structure is frozen at every temperature. Anharmonicity, the long free paths of sound waves, any electrons' heat and a film's interfaces are left out.", "known_error": "It usually reads low, and it failed its check on films. For about 55 bulk oxide glasses at room temperature, it gave a median 0.8 of the measured value, and 0.65 to 1.1 for eight in ten. About a quarter of those were measured as diffusivities, which we multiplied by our own heat capacities. For 19 oxide and nitride films the median was 0.8 too, but that range was 0.5 to 1.6, and it predicted the changes between one laboratory's films no better than assuming none. In–Zn and In–Ga–Zn oxides read 0.45 to 0.75, and no oxide of Hf or Zr could be checked. Other temperatures are nearly unchecked, and the cold values can be much lower still, as Si₃N₄'s was at 100 K.", "cautions": ["Some of these results are doubtful; see the notes after them."], "at_300_k_w_per_m_k": 0.835, "along_x_y_and_z_at_300_k_w_per_m_k": [0.841, 0.85, 0.816], "by_temperature_w_per_m_k": {"100 K": 0.473, "150 K": 0.626, "200 K": 0.723, "250 K": 0.788, "300 K": 0.835, "400 K": 0.899, "500 K": 0.938, "600 K": 0.963}, "notes_on_the_results": {"cautions": ["In this cell, some interpolated modes away from Γ are imaginary, and are left out."]}}, "dielectric_response": {"method": "Perturbation theory in r²SCAN+rVV10 by our DFT code, on a shifted 2×2×2 mesh, with the ions' part from the harmonic modes at Γ. One soft mode can dominate that part in a cell.", "known_error": "These weren't themselves checked against measurements. In 356 oxide cells both constants were a median 2% above those of a method in VASP, whose static constant erred by about 25% against measured oxides. That one was 1.6 to 1.8 times too high for five of nine films with much La or Zr, and only 0.4 to 0.6 of the four highest measured constants, those of Nb₂O₅, SrTa₂O₆, LaLuO₃ and a bismuth borate.", "electronic_dielectric_constant": 2.57, "static_dielectric_constant": 10.2, "mean_born_charges_e": {"Ca": 2.34, "O": -1.73, "Si": 3.07}}, "run_times": ["r²SCAN+rVV10 relaxation, perturbation theory with a field and Allen–Feldman sums in our DFT code (102 atoms): 501 s on 16 vCPUs (AMD EPYC)."]}